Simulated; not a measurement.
{"material": "amorphous Zn₆₀Sn₂₃In₁₇ oxide", "family": "amorphous oxide semiconductors", "design": {"base": "Zn", "second": "In", "second_percent": 17, "third": "Sn", "third_percent": 23, "fourth": null, "fourth_percent": 0}, "nominal_atomic_percent": {"In": 7.34, "O": 56.8, "Sn": 9.94, "Zn": 25.92}, "method": "One cell of this glass, which learned potentials quenched from the melt and DFT then relaxed. One cell's values scatter about the glass's. Springs kept the hot anions from pairing. So fast a quench leaves more disorder than a real glass has, and the composition may really crystallise or unmix. VASP then calculated the cells in r²SCAN+rVV10 at one k-point, without spin. A learned potential proposes how the ions follow a strain or a field, and directions in which it slides are pinned. That can leave one cell's modulus a fifth too high. The moduli are Voigt's averages, an upper bound. Neighbours are counted within 1.32 times the cation's usual distance to its three nearest anions, and their means are over the cations. The mean bond length averages each kind of bond's median. The formation energy is from the elements' crystals and molecules, with no correction. The electrons' responses are plain r²SCAN's. The spectrum is of independent electrons on a finer mesh, with the empty bands raised by HSE06's shift. Tauc's line is fitted where α is 30,000 to 200,000 per cm, and no gap is given where it ends well below the cells' lowest transitions. The index is at 633 nm, from ε∞ in a finite field, with that spectrum's dispersion.", "check_against_measurements": {"summary": "Against measurements on dense films and bulk glasses of oxides and oxynitrides, this method's mean error, and its root-mean-square error in a change, were: density 1% low and 5% (45 cases); Young's modulus 18% low and 21% (29 cases); index 1% high and 3% (34 cases); dielectric constant κ 3% low and 37% (76 cases); Tauc gap 13% low and 23% (31 cases, and 1 with no value). Over amorphous materials of all sorts, they were 1% high and 2% for 50 bond lengths, and 1% high and 13% for 53 coordination numbers. No formation energy or thermal conductivity was compared.", "properties": {"density": {"bar": "met", "least_change_taken_as_resolved": "12%"}, "Young's modulus": {"bar": "missed, with an error in a change of 21% (23% among films), against a bar of 11% and 64% for predicting no change", "least_change_taken_as_resolved": "26%"}, "refractive index": {"bar": "missed, with an error in a change of 4.1% among films, against a bar of 3.5% and 19% for predicting no change", "least_change_taken_as_resolved": "7%"}, "dielectric constant κ": {"bar": "missed, with an error in a change of 37% (45% among films), against a bar of 15% and 90% for predicting no change", "least_change_taken_as_resolved": "57%"}, "mean bond length": {"bar": "missed, with an error in a change of 2.7% among films, against a bar of 2% and 22% for predicting no change", "least_change_taken_as_resolved": "4%"}, "mean coordination number": {"bar": "missed, with an error in a change of 13% (15% among films), against a bar of 10% and 69% for predicting no change", "least_change_taken_as_resolved": "17%"}}}, "atoms_in_the_cell": {"In": 8, "O": 59, "Sn": 10, "Zn": 27}, "density_g_per_cm3": 6.27, "youngs_modulus_gpa": 112.296, "mean_coordination": 4.8, "mean_bond_length_angstrom": 2.039, "formation_energy_ev_per_atom": -1.673, "bulk_modulus_gpa": 115.28, "shear_modulus_gpa": 41.975, "failures": [], "structure_from_the_learned_potential": {"cubic_cell_side_angstrom": 10.88, "positions_angstrom": {"In": [[1.239, 2.138, 4.21], [0.285, 4.619, 9.53], [6.823, 4.1, 9.381], [6.201, 1.22, 7.255], [10.201, 9.823, 4.487], [2.791, 10.4, 5.226], [9.095, 1.835, 9.411], [4.395, 4.865, 3.729]], "O": [[9.587, 10.706, 9.752], [9.053, 9.194, 6.098], [1.897, 6.839, 5.922], [2.601, 7.699, 9.492], [6.556, 4.695, 3.426], [3.108, 9.145, 7.042], [5.631, 10.131, 2.735], [0.406, 0.476, 1.227], [4.412, 2.428, 3.583], [5.849, 8.374, 7.022], [8.698, 1.504, 0.862], [0.11, 2.614, 10.21], [4.952, 9.962, 9.861], [7.24, 0.509, 5.417], [8.814, 5.756, 5.128], [3.12, 6.356, 3.029], [1.788, 3.15, 2.309], [1.68, 10.634, 9.041], [7.179, 8.398, 4.324], [5.401, 1.71, 1.045], [2.966, 8.948, 1.318], [8.087, 8.138, 8.942], [4.34, 1.265, 8.307], [2.145, 4.258, 8.255], [7.143, 4.471, 0.536], [8.974, 3.88, 8.809], [10.758, 5.399, 7.493], [10.214, 1.131, 4.264], [0.607, 8.76, 3.263], [5.704, 3.049, 6.224], [2.316, 0.503, 3.435], [5.845, 7.276, 2.247], [3.314, 4.253, 5.486], [5.391, 6.216, 5.183], [8.49, 6.907, 2.395], [9.897, 0.862, 7.489], [4.716, 4.217, 9.265], [2.038, 5.142, 10.719], [10.53, 8.646, 0.444], [3.591, 8.589, 4.48], [6.927, 2.017, 9.218], [7.658, 9.454, 0.519], [7.205, 2.079, 3.24], [7.066, 5.436, 7.708], [0.833, 9.933, 5.975], [4.106, 6.207, 7.545], [9.659, 3.689, 2.384], [8.892, 10.014, 2.761], [5.173, 6.815, 10.188], [0.473, 6.024, 2.827], [8.485, 3.169, 5.969], [3.016, 1.934, 10.723], [4.266, 4.482, 1.6], [10.756, 8.392, 8.448], [4.667, 0.49, 5.545], [9.993, 5.824, 10.769], [7.354, 10.504, 8.014], [0.463, 3.901, 5.118], [2.083, 1.565, 6.122]], "Sn": [[9.264, 9.721, 7.995], [3.447, 5.847, 9.435], [7.214, 6.455, 4.054], [4.207, 7.669, 6.151], [1.624, 4.898, 6.402], [3.676, 2.565, 1.638], [5.78, 0.813, 3.886], [8.908, 4.814, 6.959], [9.482, 10.42, 0.836], [7.168, 8.883, 2.357]], "Zn": [[5.238, 4.836, 6.775], [6.813, 9.564, 9.659], [5.154, 1.025, 10.189], [0.945, 0.549, 7.347], [10.201, 4.893, 3.874], [7.097, 9.425, 6.0], [0.119, 2.709, 1.285], [1.676, 7.261, 3.977], [6.399, 7.19, 8.443], [1.248, 8.314, 7.093], [3.372, 2.827, 8.963], [7.044, 3.374, 4.739], [2.011, 5.342, 1.749], [7.039, 2.646, 1.32], [8.836, 5.179, 1.296], [1.685, 10.081, 2.144], [1.337, 1.013, 10.431], [4.011, 8.498, 10.693], [5.671, 5.758, 0.979], [9.034, 1.355, 5.836], [9.547, 7.446, 9.948], [9.074, 1.796, 2.859], [4.088, 8.135, 2.654], [10.427, 7.507, 2.034], [1.13, 8.86, 9.964], [3.583, 10.299, 8.479], [3.853, 2.36, 5.749]]}}, "structure_relaxed_by_dft": {"cubic_cell_side_angstrom": 10.844, "positions_angstrom": {"In": [[1.234, 2.144, 4.189], [0.28, 4.601, 9.492], [6.803, 4.091, 9.342], [6.183, 1.221, 7.228], [10.143, 9.779, 4.484], [2.776, 10.372, 5.202], [9.06, 1.826, 9.376], [4.38, 4.84, 3.706]], "O": [[9.574, 10.673, 9.722], [9.018, 9.116, 6.088], [1.91, 6.823, 5.895], [2.602, 7.661, 9.44], [6.543, 4.685, 3.392], [3.091, 9.117, 7.014], [5.592, 10.084, 2.705], [0.397, 0.504, 1.238], [4.407, 2.43, 3.594], [5.81, 8.345, 7.005], [8.663, 1.507, 0.847], [0.104, 2.604, 10.172], [4.941, 9.932, 9.837], [7.231, 0.513, 5.394], [8.784, 5.768, 5.115], [3.122, 6.337, 2.999], [1.777, 3.154, 2.307], [1.686, 10.587, 9.015], [7.138, 8.388, 4.314], [5.384, 1.682, 1.069], [2.914, 8.902, 1.282], [8.065, 8.101, 8.916], [4.327, 1.26, 8.266], [2.117, 4.201, 8.219], [7.13, 4.462, 0.523], [8.954, 3.876, 8.772], [10.732, 5.423, 7.468], [10.201, 1.12, 4.252], [0.604, 8.746, 3.258], [5.695, 3.035, 6.197], [2.357, 0.533, 3.395], [5.818, 7.257, 2.225], [3.295, 4.235, 5.453], [5.367, 6.195, 5.159], [8.456, 6.91, 2.389], [9.871, 0.866, 7.468], [4.703, 4.185, 9.238], [2.019, 5.13, 10.677], [10.499, 8.627, 0.456], [3.574, 8.568, 4.452], [6.902, 2.01, 9.186], [7.64, 9.421, 0.513], [7.178, 2.066, 3.226], [7.033, 5.426, 7.67], [0.824, 9.896, 5.947], [4.059, 6.159, 7.51], [9.611, 3.663, 2.394], [8.848, 10.007, 2.766], [5.171, 6.789, 10.154], [0.466, 5.999, 2.829], [8.461, 3.18, 5.954], [3.009, 1.912, 10.691], [4.248, 4.441, 1.575], [10.731, 8.359, 8.447], [4.664, 0.461, 5.534], [9.971, 5.799, 10.75], [7.335, 10.475, 7.985], [0.449, 3.883, 5.118], [2.075, 1.556, 6.088]], "Sn": [[9.242, 9.677, 7.974], [3.446, 5.814, 9.414], [7.179, 6.445, 4.046], [4.172, 7.634, 6.13], [1.621, 4.888, 6.379], [3.653, 2.527, 1.651], [5.757, 0.801, 3.866], [8.884, 4.828, 6.939], [9.45, 10.393, 0.838], [7.145, 8.849, 2.344]], "Zn": [[5.214, 4.81, 6.746], [6.794, 9.534, 9.626], [5.13, 1.031, 10.163], [0.951, 0.54, 7.33], [10.152, 4.874, 3.875], [7.058, 9.404, 5.994], [0.102, 2.7, 1.283], [1.686, 7.254, 3.948], [6.38, 7.169, 8.425], [1.24, 8.281, 7.085], [3.345, 2.803, 8.923], [7.037, 3.371, 4.705], [1.993, 5.309, 1.746], [7.014, 2.65, 1.317], [8.806, 5.169, 1.31], [1.676, 10.068, 2.136], [1.326, 1.009, 10.385], [4.01, 8.46, 10.65], [5.652, 5.726, 0.984], [9.016, 1.368, 5.82], [9.528, 7.419, 9.928], [9.037, 1.759, 2.861], [4.075, 8.135, 2.63], [10.401, 7.484, 2.033], [1.156, 8.82, 9.976], [3.584, 10.263, 8.442], [3.843, 2.345, 5.738]]}}, "run_times": ["melt and quench on the learned potential PET-MAD-S 1.6 (with VASP's single points, to correct its pressure), 6 runs (97 to 104 atoms): 2,561 to 3,936 s each on 16 vCPUs (AMD EPYC, Intel Xeon).", "r²SCAN+rVV10 relaxation in VASP, 6 runs (97 to 104 atoms): 685 to 2,102 s each on 16 vCPUs (AMD EPYC, Intel Xeon).", "r²SCAN response to a field in VASP, 4 runs (97 to 102 atoms): 2,504 to 4,781 s each on 16 vCPUs (AMD EPYC).", "r²SCAN+rVV10 force constants in VASP, 4 runs (97 to 102 atoms): 1,568 to 2,304 s each on 16 vCPUs (AMD EPYC).", "r²SCAN+rVV10 elastic constants in VASP, 6 runs (97 to 104 atoms): 2,288 to 6,178 s each on 16 vCPUs (AMD EPYC, Intel Xeon).", "HSE06 levels in VASP, 4 runs (97 to 102 atoms): 223 to 452 s each on 16 vCPUs (AMD EPYC, Intel Xeon).", "r²SCAN optical spectrum in VASP, 4 runs (97 to 102 atoms): 1,483 to 2,269 s each on 16 vCPUs (AMD EPYC, Intel Xeon)."]}